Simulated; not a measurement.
{"formula": "Mg14ZnNiO16", "space_group": "Pmmm", "property": "band gap and magnetic moments under pressure", "method": {"name": "r²SCAN+U (U = 2.4 eV on Ni), from cells of slightly less and more volume with the shape and atoms relaxed, at 0 K", "program": "dft", "known_error": "In our tests of r²SCAN on nine mostly stiff crystals without moments, the gap's dE/d ln V was on average 1.0 eV from the measured one and its dE/dP 7 meV per GPa, though a soft crystal's error per GPa can be many times that, and those tests say nothing of a magnet's slopes."}, "notes": ["The remaining notes are on the crystal's structure and ground state.", "In our tests on oxides of divalent Mn or Ni, the gap in r²SCAN with a U was mostly too narrow, by up to 1.8 eV.", "r²SCAN+U can choose the wrong magnetic order, or give one to a crystal that really has none."], "structure": {"cell": {"a": 4.207, "b": 8.412, "c": 8.417}, "sites": [["Mg", "1a", 0, 0, 0], ["Mg", "1c", 0, 0, 0.5], ["Mg", "2o", 0.5, 0.2503, 0], ["Mg", "2p", 0.5, 0.2512, 0.5], ["Mg", "2s", 0.5, 0, 0.2501], ["Mg", "2t", 0.5, 0.5, 0.2511], ["Mg", "4u", 0, 0.2508, 0.2505], ["Zn", "1e", 0, 0.5, 0], ["Ni", "1g", 0, 0.5, 0.5], ["O", "1b", 0.5, 0, 0], ["O", "1d", 0.5, 0, 0.5], ["O", "1f", 0.5, 0.5, 0], ["O", "1h", 0.5, 0.5, 0.5], ["O", "2m", 0, 0.2473, 0], ["O", "2n", 0, 0.2487, 0.5], ["O", "2q", 0, 0, 0.2503], ["O", "2r", 0, 0.5, 0.2519], ["O", "4v", 0.5, 0.2508, 0.25]], "relaxed_in": "r²SCAN+U (U = 2.4 eV on Ni)", "starting_structure": "a calculated one from the Materials Project"}, "values": {"gap_slope_with_pressure_meV_per_GPa": 6.5, "gap_slope_with_log_volume_eV": -1.11, "least_direct_gap_slope_with_log_volume_eV": null, "log_moment_slope_with_log_volume": 0.02, "hydrostatic_bulk_modulus_GPa": 171}, "ground_state": {"method": "r²SCAN+U", "program": "dft", "energy_above_hull_meV_per_atom": 6, "band_gap_eV": 3.88, "magnetic_order": "antiferromagnetic"}, "notes_on_the_results": {"notes": ["With 2% less and more volume (steps of 0.02 in ln V), and the shape and atoms relaxed, in the same magnetic order, the pressure changes by +3.56 and −3.27 GPa, which is a bulk modulus of 171 GPa. Each 1% of volume changes a by 0.33%, b by 0.33% and c by 0.34%.", "The r²SCAN+U gap changes by +19 meV when squeezed and by −25 meV when stretched, so dE/d ln V is −1.11 eV and dE/dP is 6.5 meV per GPa.", "The least direct gap is given no slope, since the cell folds the bands of a smaller one.", "The integral of the spin density's size, which is 0.06 μB per atom, changes by −0.04% when squeezed and by +0.04% when stretched, so d ln m/d ln V is 0.02."]}, "run_times": {"this_property": ["r²SCAN+U relaxation in a fixed cell, 6 runs (64 atoms, 90 k-points, spin-polarised): from 80 s (4 steps) to 2.8 min (3 steps) on 16 vCPUs, summing to 12 min.", "r²SCAN+U single point with band energies, 3 runs (64 atoms, 90 k-points, spin-polarised): from 63 s (bands at 26 k-points) to 97 s (bands at 25 k-points) on 16 vCPUs (Intel Xeon), summing to 4.1 min.", "Together these used 4.2 vCPU-hours."]}}